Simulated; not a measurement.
{"formula": "Co21Ga2B6", "space_group": "Fm-3m", "property": "surface energy and work function", "of": {"face": "(1 1 1)", "terminations": ["7 Co, with Co at 0.87 Å beneath it as cut", "Co, with Ga at 0.63 Å beneath it as cut"]}, "method": {"name": "r²SCAN on a slab", "program": "dft", "known_error": "In our r²SCAN tests on four faces of Fe and Ni, work functions were 0.25 to 1.0 eV too low, and Fe's mean surface energy matched measurement; other magnets' are untested."}, "notes": ["The slab was started in the crystal's magnetic order, and no other was tried at the face.", "The surface stress is rough: in our test on one face of a metal, it went from 0.8 to 1.9 N/m with the mesh and the thickness.", "The moments are sizes, for each element's outermost atoms, however deep those lie. Each is within a sphere whose radius is about 0.4 of its atom's shortest bond, so a change in that bond at the face changes the value by that alone.", "The cut breaks 44.9 Co–Co (2.50 to 2.58 Å), 17.1 Co–Ga (2.37 to 2.85 Å) and 12.8 Co–B (2.09 Å) bonds per nm², for the two new faces together.", "The slab's two sides differ, so its energy and stress are their means, and any pair of numbers is in the order of the terminations.", "The slab is bare and stoichiometric. A learned potential (PET-OMat) chose its cut and starting positions, from which r²SCAN relaxed it, with its middle held. A reconstruction may have been missed, and no other thickness was tried.", "The remaining notes are on the crystal's structure and ground state.", "r²SCAN puts the magnetic metals Cr, Fe and Co too low in energy beside many of their compounds, so one that has been made can seem unstable, most of all where that element is among its competing phases.", "r²SCAN can give a metal moments that are too large, or that the real one lacks, and can choose the wrong order."], "caution": "Some of these results are doubtful; see the notes after them.", "values": {"mean_surface_energy_J_per_m2": 2.21, "work_function_eV": [4.8, 4.78], "mean_tensile_surface_stress_averaged_over_directions_N_per_m": 2.2, "outer_atoms_move_out_from_slab_middle_A": [{"Co": -0.07}, {"Co": -0.09}], "moment_within_spheres_of_topmost_atoms_μB": [{"Co": 1.78}, {"Co": 1.76}], "their_moment_within_spheres_in_the_crystal_μB": [{"Co": {"least": 1.6, "greatest": 2.09}}, {"Co": 0.87}]}, "structure": {"cell": {"a": 10.395}, "sites": [["Co", "4a", 0, 0, 0], ["Co", "32f", 0.3818, 0.3818, 0.3818], ["Co", "48h", 0, 0.1703, 0.1703], ["Ga", "8c", 0.25, 0.25, 0.25], ["B", "24e", 0.2779, 0, 0]], "relaxed_in": "r²SCAN", "starting_structure": "a calculated one from the Materials Project", "slab": {"atoms": 58, "thickness_A": 12.0, "surface_cell": {"a": 7.35, "b": 7.35, "gamma": 120.0}}}, "ground_state": {"method": "r²SCAN", "program": "dft", "energy_above_hull_meV_per_atom": 33, "magnetic_order": "ferromagnetic"}, "notes_on_the_results": {"notes": ["Relaxing moves Ga atoms by up to 1.9 Å, so the values are of a face that has rearranged, and may no longer end as it was cut.", "Another cut of this face gives 2.29 J/m², as the mean of its two sides."]}, "run_times": {"this_property": ["The learned potential PET-OMat, first guess at the structure, which DFT may not use (29 atoms): 8 s on 4 vCPUs (AMD EPYC).", "The learned potential PET-OMat, screening and relaxations of candidate slabs, 3 runs (at most 96 atoms): from 51 s to 80 s (both of those: 1 face) on 16 vCPUs, summing to 3.2 min.", "r²SCAN relaxation in a fixed cell, 4 runs (spin-polarised, cell with vacuum): from 2.6 min (58 atoms, 25 k-points, 5 steps) to 9.0 min (58 atoms, 25 k-points, 11 steps) on 16 vCPUs, summing to 24 min.", "r²SCAN relaxation in a fixed cell (58 atoms, 25 k-points, spin-polarised, cell with vacuum, 5 steps): 7 s on one H100 GPU.", "r²SCAN single point, 7 runs (spin-polarised): from 2.4 min (29 atoms, 704 k-points) to 7.0 min (87 atoms, 48 k-points, cell with vacuum) on 16 vCPUs (AMD EPYC), summing to 26 min.", "r²SCAN single point (29 atoms, 864 k-points, spin-polarised): 10 s on one H100 GPU.", "Together these used 14 vCPU-hours and 17 s of an H100.", "These runs were for 5 cuts of its faces together."]}}